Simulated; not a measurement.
{"formula": "TiPd2In2", "space_group": "Pmmn", "property": "orbital make-up of the electronic states", "method": {"name": "r²SCAN, with Löwdin's projections of the states", "program": "our DFT code", "known_error": "In our tests on 61 crystals, our DFT code and VASP agreed within 0.05 eV on a centre and 1 point on a share nine times in ten, but another choice of orbitals often changes a share by 10 to 60% of itself, and typically moves a centre by 0.1 eV, or by 0.3 for an early metal's d and 0.7 for a metal's p."}, "notes": ["Our DFT code projects the states on free atoms' orbitals, made orthogonal by Löwdin's method, and our own script averages over energy, so counts and shares are approximate.", "A shell's centre is the mean energy of the middle 80% of its filled states, over all its element's atoms, and its marks are the means around their 10% and 90% points. Its count includes its share of the bonds, so a formally empty shell has one too.", "Energies are from the Fermi level, and states are counted down to −12 eV, or −17 for Ti 3d, In 5s and In 5p. A shell may have gaps between its marks, so its centre is a mean and needn't be a level. Weight in a distant band can pull a mark far out, and the centre too.", "Densities of states are of both spins, and are converged to about 5%, except beside narrow peaks and in dips. Those at the Fermi level are averaged over about 0.1 eV, so beside a steep edge they take in its tail.", "The rest of the states lies in shells that aren't named, such as most elements' outer s, or in no orbital, as between the atoms. Most metals' empty p shells aren't projected on, so their neighbours' counts and shares take in part of that weight.", "These states are calculated without spin–orbit coupling, which would split In 5p."], "structure": {"origin_choice": 2, "cell": {"a": 4.463, "b": 4.544, "c": 9.395}, "sites": [["Ti", "2a", 0.25, 0.25, 0.1689], ["Pd", "2b", 0.25, 0.75, 0.0029], ["Pd", "2b", 0.25, 0.75, 0.6773], ["In", "2a", 0.25, 0.25, 0.4978], ["In", "2a", 0.25, 0.25, 0.8274]], "relaxed_in": "r²SCAN", "starting_structure": "a calculated one from the Alexandria database"}, "values": {"filled_shells": {"Ti 3d": {"electrons_per_atom": 2.7, "centre_eV": -1.83, "lower_mark_eV": -4.7, "upper_mark_eV": -0.2}, "Pd 4d": {"electrons_per_atom": 9.3, "centre_eV": -3.64, "lower_mark_eV": -4.8, "upper_mark_eV": -2.3}, "In 5s": {"electrons_per_atom": 1.1, "centre_eV": -5.87, "lower_mark_eV": -8.1, "upper_mark_eV": -1.7}, "In 5p": {"electrons_per_atom": 2.2, "centre_eV": -2.88, "lower_mark_eV": -6.3, "upper_mark_eV": -0.5}}, "states_at_the_fermi_level_per_eV_per_atom": 0.47, "mean_states_per_eV_per_atom_in_ranges_from_the_fermi_level": {"−1.5 to 0 eV": 0.57, "−0.3 to 0 eV": 0.54, "0 to 0.3 eV": 0.39, "0 to 1.5 eV": 0.89}, "shares_at_the_fermi_level_percent": {"Ti 3d": 52, "In 5p": 23, "Pd 4d": 16, "In 5s": 3, "the rest": 6}, "states_at_the_fermi_level_per_eV_per_atom_of_its_element": {"Ti 3d": 1.24, "Pd 4d": 0.19, "In 5s": 0.03, "In 5p": 0.28}}, "ground_state": {"method": "r²SCAN", "program": "our DFT code", "energy_above_hull_meV_per_atom": 43, "magnetic_order": "none"}, "notes_on_the_results": {"notes": ["Within 1.5 eV of the Fermi level the density of states, per eV and atom and averaged over about 0.1 eV, is highest (1.51) at +1.15 eV. Within 1.5 eV of the Fermi level it is lowest (0.30) at +0.30 eV."]}, "run_times": {"this_property": ["Our DFT code, r²SCAN single point with density of states (10 atoms, 256 k-points, 1,575-point k-mesh for the density of states): 28 s on 16 vCPUs (AMD EPYC)."]}}